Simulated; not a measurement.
{"formula": "Mg(NH3)2Cl2", "space_group": "C2/m", "property": "refractive index and optical absorption", "method": {"name": "r²SCAN+rVV10 by independent particles, moved to HSE06's gap, without excitons, local fields, phonons or spin–orbit coupling", "program": "dft", "known_error": "In our tests on 54 crystals with direct gaps over 1.2 eV, it missed the refractive index measured below the gap by 3% on average, while Abbe numbers were about a quarter too high, and absorption near the edge was often only half the measured."}, "notes": ["Local fields would lower the index and the absorption most for light polarised perpendicular to its chains.", "The onsets rest on HSE06's gap, which is too narrow in such halides, and leave out excitons, which lower a real edge and so take back part of that error. In our tests on five, that gap lay from 1.5 eV under the measured edge of absorption to 0.3 above it.", "The remaining notes are on the crystal's structure and ground state.", "The gap in r²SCAN+rVV10 is typically 20 to 30% too narrow, by our tests."], "values": {"refractive_index_at_long_wavelengths": 1.62, "electronic_permittivity": 2.62, "refractive_index_at_589_nm": 1.64, "refractive_index_at_589_nm_by_polarisation": {"at 18° from a": 1.61, "along b": 1.65, "at 19° from c": 1.65}, "birefringence_at_long_wavelengths": 0.045, "birefringence_at_589_nm": 0.046, "abbe_number": 57, "onset_of_direct_absorption_at_1_per_μm_eV": 6.43, "onset_above_band_gap_eV": 0.06, "onset_of_direct_absorption_at_10_per_μm_eV": 7.56, "direct_absorption_at_589_nm_per_μm": 0, "efficiency_of_an_ideal_solar_cell_0.5_μm_thick_by_direct_absorption_percent": 0.0}, "structure": {"cell": {"a": 8.066, "b": 8.049, "c": 3.724, "beta": 90.97}, "sites": [["Mg", "2a", 0, 0, 0], ["N", "4i", 0.2654, 0, 0.0079], ["H", "4i", 0.316, 0, 0.7599], ["H", "8j", 0.1851, 0.3989, 0.8645], ["Cl", "4h", 0, 0.2162, 0.5]], "relaxed_in": "r²SCAN+rVV10", "starting_structure": "a calculated one from the Materials Project"}, "ground_state": {"method": "r²SCAN+rVV10", "program": "dft", "energy_above_hull_meV_per_atom": 0, "magnetic_order": "none"}, "notes_on_the_results": {"notes": ["Every transition is moved up by 0.88 eV, which makes the least direct gap 6.37 eV, as in HSE06. That is also its band gap.", "The transition across r²SCAN+rVV10's least direct gap, at Γ, is allowed: its Kane energy 2|p|²/m is 3.01 eV, as a mean over polarisations.", "Some polarisation reaches 1 per μm at 6.38 eV, and at 7.14 eV all of them do, a spread of 0.76 eV. The first polarisation lies perpendicular to the bc plane and the last along c, 89° apart.", "Up to 13 eV, the mean ε₂, smoothed by 0.1 eV, has peaks of 4.3 at 10.1 eV and 4.3 at 12.3 eV.", "The remaining notes are on the crystal's structure and ground state.", "The crystal's relaxation began in space group C2 with 11 atoms in the primitive cell, and ended within 0.03 Å of the higher symmetry of space group C2/m."]}, "run_times": {"this_property": ["HSE06 single point with band energies (11 atoms, 54 k-points, bands at 1 k-point): 9 s on 16 vCPUs (Intel Xeon).", "r²SCAN+rVV10 single point with independent-particle optics (11 atoms, 128 k-points, 49 bands, k·p interpolation between the k-points): 38 s on 4 vCPUs (Intel Xeon).", "r²SCAN+rVV10 single point with independent-particle optics (11 atoms, 128 k-points, 1 k-point for the optics, 20 empty bands): 18 s on 4 vCPUs (Intel Xeon).", "Together these used 6.1 vCPU-minutes."]}}